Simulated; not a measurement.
{"formula": "GdPdZn", "space_group": "P-62m", "property": "surface energy and work function", "of": {"face": "(1 0 -1 0)", "terminations": ["half a plane of Zn, with Pd at 0.55 Å beneath it as cut", "half a plane of Zn, with GdPdZn at 1.56 Å beneath it as cut"]}, "method": {"name": "r²SCAN on a slab", "program": "dft", "known_error": "In our r²SCAN tests on four faces of Fe and Ni, work functions were 0.25 to 1.0 eV too low, and Fe's mean surface energy matched measurement; other magnets' are untested."}, "notes": ["The slab was started in the crystal's magnetic order, and no other was tried at the face.", "The surface stress is rough: in our test on one face of a metal, it went from 0.8 to 1.9 N/m with the mesh and the thickness.", "The moments are sizes, for each element's outermost atoms, however deep those lie. Each is within a sphere whose radius is about 0.4 of its atom's shortest bond, so a change in that bond at the face changes the value by that alone.", "The cut leaves half of one plane on each side, and a face that ends in a whole plane can have very different values.", "The cut breaks 17.7 Gd–Zn (3.18 to 3.24 Å), 10.6 Gd–Pd (2.94 to 2.97 Å), 10.6 Pd–Zn (2.64 to 2.81 Å) and 3.5 Zn–Zn (3.12 Å) bonds per nm², for the two new faces together.", "The slab's two sides differ, so its energy and stress are their means, and any pair of numbers is in the order of the terminations.", "The slab is bare and stoichiometric. A learned potential (PET-OMat, with Tb for Gd) chose its cut and starting positions, from which r²SCAN relaxed it, with its middle held. A reconstruction may have been missed, and no other thickness was tried.", "The remaining notes are on the crystal's structure and ground state.", "A real form can lie above another if it is made at high pressure or temperature. DFT can also misrank two forms, as r²SCAN puts rutile above anatase, and hcp Co above bcc.", "A non-collinear magnetic order, of which none was calculated, may be lower.", "r²SCAN can choose the wrong magnetic order in a metal."], "caution": "The crystal's structure or ground state is in some doubt; see the notes after the results.", "structure": {"cell": {"a": 7.306, "c": 3.866}, "sites": [["Gd", "3f", 0.4068, 0, 0], ["Pd", "1a", 0, 0, 0], ["Pd", "2d", "1/3", "2/3", 0.5], ["Zn", "3g", 0.753, 0, 0.5]], "relaxed_in": "r²SCAN", "starting_structure": "a calculated one from the Materials Project", "slab": {"atoms": 72, "thickness_A": 12.6, "surface_cell": {"a": 8.27, "b": 13.71, "gamma": 85.6}}}, "values": {"mean_surface_energy_J_per_m2": 1.25, "work_function_eV": [3.72, 3.68], "mean_tensile_surface_stress_averaged_over_directions_N_per_m": 0.5, "outer_atoms_move_out_from_slab_middle_A": [{"Zn": -0.17}, {"Zn": -0.36}], "moment_within_spheres_of_topmost_atoms_μB": [{"Gd": 7.12}, {"Gd": 7.1}], "their_moment_within_spheres_in_the_crystal_μB": [{"Gd": 7.11}, {"Gd": 7.11}]}, "ground_state": {"method": "r²SCAN", "program": "dft", "energy_above_hull_meV_per_atom": 10, "magnetic_order": "antiferromagnetic"}, "notes_on_the_results": {"notes": ["Another cut of this face gives 1.26 J/m², as the mean of its two sides.", "The remaining notes are on the crystal's structure and ground state.", "The crystal lies 10 meV per atom above another structure of this formula, one built by analogy with a form of CePdZn, in space group Pnma."]}, "run_times": {"this_property": ["The learned potential PET-OMat, first guess at the structure, which DFT may not use (18 atoms): 7 s on 4 vCPUs (AMD EPYC).", "The learned potential PET-OMat, screening and relaxations of candidate slabs, 3 runs (at most 96 atoms): from 28 s (1 face) to 2.3 min (9 faces) on 16 vCPUs, summing to 4.1 min.", "r²SCAN relaxation in a fixed cell, 3 runs (spin-polarised, cell with vacuum): from 3.6 min (36 atoms, 25 k-points, 4 steps) to 6.7 min (54 atoms, 15 k-points, 5 steps) on 16 vCPUs (Intel Xeon), summing to 15 min.", "r²SCAN relaxation in a fixed cell (72 atoms, 15 k-points, spin-polarised, cell with vacuum, 5 steps): 11 min on 32 vCPUs (Intel Xeon).", "r²SCAN single point, 6 runs (spin-polarised): from 82 s (36 atoms, 49 k-points, cell with vacuum) to 13 min (54 atoms, 40 k-points, cell with vacuum) on 16 vCPUs, summing to 37 min.", "r²SCAN single point, 2 runs (spin-polarised): 9.7 min (36 atoms, 308 k-points) and 19 min (72 atoms, 28 k-points, cell with vacuum) on 32 vCPUs (Intel Xeon).", "Together these used 36 vCPU-hours.", "These runs were for 4 cuts of its faces together."]}}